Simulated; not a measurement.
{"material": "amorphous SiO₂/largely crystalline HfO₂ with an oxide layer of 50% Al and 50% Ca", "family": "dipole layers between amorphous silica and largely crystalline hafnia", "design": {"dopant": "Ca", "codopant": "Al", "share": 50}, "added_cations_1e14_per_cm2": {"Al": 3.63, "Ca": 3.63}, "method": "Learned potentials made this structure. NEP89 quenched the two films, and PET-MAD relaxed them, and then, with every mass set to 25 u, melted the middle of the stack at 5000 K, held it at 3200 K for 4.5 ps, cooled it to 1400 K in 9 ps and then to 100 K, and relaxed it. r²SCAN at 500 eV (PAW, Γ point, dipole correction) then relaxed it for up to 12 steps, towards 0.12 eV/Å. Atoms tagged 0 stayed where the potentials put them, and those tagged 2 moved as one body. The undoped stacks' and crystalline oxides' values were calculated beforehand in the DFT code, with the same PAW files. A threshold shift is the vacuum step of a blank, which is the same stack with a layer of HfO₂, less this stack's.", "check_against_measurements": "This method missed its check: for six elements, differences between mean shifts were 0.32 V off, where 0.25 was allowed and predicting no change gives 0.44. That supports a large change's direction, and not its size. The other quantities are unchecked. Measured with Al alone, in other stacks: +40 mV for each 10¹⁴/cm² (Suarez-Segovia et al., IEEE Electron Device Letters), and +0.12 V for 0.56 nm of its oxide (Zheng et al., IEEE Transactions on Electron Devices, 2022). No measured shift was compared for Ca.", "limits": "There is no silicon channel, gate metal or fixed charge, and the layer was put at the interface by hand. The potentials have no explicit long-range electrostatics. PET-MAD's energies favour large dipoles more than r²SCAN's do, so it probably exaggerates differences between layers. The slab's free faces can set its gap. The melt's height is fixed by an assumed volume for each oxide, which the added thickness mostly repeats.", "note": "This is one small glass. Its step scatters from glass to glass by 0.6 to 1.2 V, depending on the layer, so only the mean of many is a prediction. A state's shares are as the DFT code divides it among the atoms, and another division would give other shares.", "zero_of_the_shifts": "The blank only adds HfO₂ to HfO₂, which should shift nothing, yet its vacuum step lies 0.26 ± 0.05 V from that of the stack with no layer, for an unknown cause. So the zero of these shifts is unsure by about that much, and those from the blank were mostly more negative than the measured ones.", "threshold_shift_of_all_cells_V": {"mean": -0.407, "standard_error": 0.08, "cells": 128, "mean_from_the_stack_with_no_layer": -0.143}, "r2SCAN": {"vacuum_step_hafnia_less_silica_eV": -1.693, "slab_gap_eV": 4.16, "highest_filled_state_shares": {"O": 0.95, "Si": 0.01, "Hf": 0.02, "Al": 0.02, "Ca": 0.01}, "lowest_empty_state_shares": {"O": 0.39, "Si": 0.0, "Hf": 0.61, "Al": 0.0, "Ca": 0.0}, "threshold_shift_V": 0.695, "largest_force_left_eV_per_angstrom": 0.041, "dopants": {"Al": {"effective_coordination_number": 3.93, "oxygen_bond_angstrom": 1.752, "share_of_its_oxygens_on_Si": 0.53, "share_of_its_oxygens_on_Hf": 0.53}, "Ca": {"effective_coordination_number": 4.86, "oxygen_bond_angstrom": 2.338, "share_of_its_oxygens_on_Si": 0.24, "share_of_its_oxygens_on_Hf": 0.81}}, "Si_O_Si_bridges": 42, "oxygens_on_one_Si": 12, "O_O_bonds": 0}, "structure_from_the_learned_potentials": {"cell_angstrom": [10.5, 10.5, 29.0], "elements": "O O Si Si Si Si O Si O O O Si O O O O O O O O Si Si Si Si O O O O O O O Si O O O O O O Si O Si O O O Si Si Si Si O O Si Si Si O O O Si O O O O O O Si Si Si O O O O O O Hf O O O Hf O Hf O O Hf Hf O Hf O O O O Hf O Hf Hf O O O O O O O O O O O O O O O O Hf O O Hf Hf O Hf O O O O Hf Hf Hf O Hf Hf Hf Hf O O O O O O Hf O O O O Hf Hf O O Hf Al Al Al O O Ca O O O O Al O O O Ca O Ca Ca", "tags": "010000111110011101010010010000100010011011011011111011111011000100110000112111222221222122211122112221212111111212222112121212211211222112112121111111111111111111", "positions_angstrom": [[1.488, 1.186, 7.172], [3.592, 1.444, 10.128], [5.208, 3.607, 6.516], [2.001, 6.512, 8.736], [0.108, 1.765, 7.866], [2.524, 10.424, 6.946], [0.005, 4.958, 11.905], [5.21, 2.054, 13.497], [2.382, 3.528, 11.277], [10.372, 7.121, 15.279], [6.418, 1.992, 12.397], [10.142, 4.735, 8.166], [2.964, 9.984, 8.464], [8.494, 3.315, 11.636], [7.29, 1.113, 10.155], [5.095, 0.905, 14.72], [0.076, 7.246, 5.372], [5.934, 9.192, 15.748], [6.92, 10.474, 6.384], [3.806, 1.875, 12.714], [5.449, 0.636, 6.718], [6.545, 5.991, 6.657], [4.854, 5.921, 11.834], [3.738, 6.014, 6.38], [5.057, 3.62, 8.132], [6.542, 3.669, 10.139], [7.717, 6.801, 5.901], [5.443, 2.107, 6.039], [2.614, 6.814, 5.548], [1.752, 9.341, 6.014], [2.083, 7.187, 10.18], [5.653, 4.68, 9.195], [9.348, 0.839, 7.357], [1.266, 7.563, 7.74], [6.296, 6.315, 12.315], [9.539, 5.99, 7.345], [3.376, 6.123, 7.966], [4.698, 9.595, 10.478], [9.148, 4.756, 11.03], [9.103, 8.836, 6.487], [3.439, 5.085, 14.333], [0.254, 1.628, 9.444], [10.342, 3.314, 7.386], [7.32, 8.917, 11.042], [7.159, 2.478, 11.019], [9.23, 7.217, 6.301], [2.77, 1.988, 11.431], [4.801, 9.768, 14.747], [4.71, 5.36, 10.308], [9.204, 4.46, 9.455], [0.352, 0.448, 10.558], [4.172, 0.146, 9.343], [4.142, 8.904, 11.85], [8.606, 6.23, 11.379], [0.866, 9.492, 10.066], [2.581, 9.258, 11.933], [1.473, 8.394, 11.099], [7.96, 9.428, 8.581], [1.39, 1.1, 11.62], [9.332, 0.065, 10.963], [6.523, 4.466, 6.09], [3.907, 4.44, 5.953], [3.986, 0.092, 6.198], [7.957, 10.082, 10.156], [1.427, 7.761, 6.124], [8.323, 10.082, 7.155], [4.233, 4.87, 12.921], [4.057, 7.309, 11.838], [5.176, 6.732, 6.19], [1.083, 5.178, 8.776], [6.45, 5.825, 8.308], [5.37, 0.556, 8.337], [7.598, 1.017, 19.223], [2.357, 5.704, 19.997], [7.512, 4.216, 21.806], [0.138, 3.518, 16.128], [5.64, 9.12, 17.905], [9.18, 5.527, 20.006], [7.512, 7.997, 23.185], [0.517, 6.75, 21.603], [4.012, 4.222, 21.815], [5.762, 5.333, 22.089], [4.01, 8.0, 23.19], [0.895, 5.986, 17.562], [5.762, 0.089, 22.097], [0.512, 4.221, 21.815], [9.262, 1.451, 23.577], [5.446, 4.54, 17.149], [2.261, 1.456, 23.585], [4.012, 2.752, 23.209], [5.762, 1.453, 23.575], [0.436, 6.414, 19.433], [7.48, 6.891, 19.383], [2.256, 2.746, 19.578], [2.262, 9.148, 23.622], [2.262, 3.901, 23.628], [1.732, 1.23, 15.337], [4.959, 9.355, 13.18], [9.258, 3.896, 23.627], [0.515, 9.475, 21.805], [4.004, 1.503, 21.622], [6.203, 5.485, 19.836], [2.26, 6.706, 23.568], [9.594, 7.985, 19.14], [7.51, 1.498, 21.62], [8.99, 2.6, 19.166], [0.829, 3.047, 13.585], [5.693, 0.624, 19.908], [3.842, 9.973, 18.259], [5.131, 2.766, 16.436], [3.66, 1.812, 17.422], [4.0, 6.751, 21.604], [0.416, 2.033, 19.585], [0.514, 7.998, 23.19], [5.764, 9.144, 23.617], [2.262, 0.094, 22.102], [7.512, 9.471, 21.798], [8.454, 5.787, 17.53], [3.37, 9.414, 15.425], [4.01, 9.476, 21.805], [0.443, 9.506, 19.012], [0.512, 2.751, 23.209], [3.664, 1.283, 19.445], [9.263, 6.701, 23.557], [2.336, 0.158, 16.749], [9.262, 5.332, 22.089], [2.262, 5.338, 22.094], [3.569, 7.316, 19.661], [1.121, 9.099, 17.165], [5.765, 3.898, 23.628], [5.693, 3.205, 14.531], [2.056, 0.194, 20.047], [5.76, 6.704, 23.555], [0.514, 1.503, 21.622], [7.512, 2.749, 23.205], [3.863, 7.119, 17.731], [9.459, 0.21, 19.958], [9.261, 9.142, 23.615], [0.725, 0.883, 18.026], [9.908, 6.638, 13.366], [9.263, 0.088, 22.098], [5.683, 8.11, 19.65], [7.51, 6.745, 21.601], [9.932, 5.359, 16.308], [1.51, 2.914, 15.184], [7.503, 7.484, 11.987], [5.054, 6.199, 16.823], [8.312, 7.804, 13.532], [1.772, 8.118, 19.618], [2.085, 7.407, 16.071], [4.122, 6.211, 15.279], [6.446, 7.241, 17.336], [6.598, 2.096, 17.687], [9.041, 5.09, 14.44], [1.454, 4.256, 12.528], [0.466, 7.826, 12.185], [7.464, 9.878, 18.091], [1.944, 5.519, 13.773], [7.409, 4.064, 18.528], [3.152, 3.733, 15.244], [7.999, 8.054, 15.758], [9.173, 3.019, 13.925]]}, "structure_after_r2SCAN": {"cell_angstrom": [10.5, 10.5, 29.0], "elements": "O O Si Si Si Si O Si O O O Si O O O O O O O O Si Si Si Si O O O O O O O Si O O O O O O Si O Si O O O Si Si Si Si O O Si Si Si O O O Si O O O O O O Si Si Si O O O O O O Hf O O O Hf O Hf O O Hf Hf O Hf O O O O Hf O Hf Hf O O O O O O O O O O O O O O O O Hf O O Hf Hf O Hf O O O O Hf Hf Hf O Hf Hf Hf Hf O O O O O O Hf O O O O Hf Hf O O Hf Al Al Al O O Ca O O O O Al O O O Ca O Ca Ca", "tags": "010000111110011101010010010000100010011011011011111011111011000100110000112111222221222122211122112221212111111212222112121212211211222112112121111111111111111111", "positions_angstrom": [[1.488, 1.186, 7.172], [3.615, 1.442, 10.118], [5.208, 3.607, 6.516], [2.001, 6.512, 8.736], [0.108, 1.765, 7.866], [2.524, 10.424, 6.946], [0.015, 5.003, 11.78], [5.226, 1.972, 13.399], [2.376, 3.506, 11.207], [10.318, 7.019, 15.176], [6.419, 1.896, 12.295], [10.142, 4.735, 8.166], [2.964, 9.984, 8.464], [8.501, 3.297, 11.602], [7.347, 1.13, 10.063], [5.109, 0.808, 14.612], [0.076, 7.246, 5.372], [5.917, 9.094, 15.658], [6.92, 10.474, 6.384], [3.792, 1.841, 12.677], [5.449, 0.636, 6.718], [6.545, 5.991, 6.657], [4.83, 5.886, 11.807], [3.738, 6.014, 6.38], [5.057, 3.62, 8.132], [6.541, 3.682, 10.144], [7.717, 6.801, 5.901], [5.443, 2.107, 6.039], [2.614, 6.814, 5.548], [1.752, 9.341, 6.014], [2.075, 7.191, 10.174], [5.653, 4.68, 9.195], [9.348, 0.839, 7.357], [1.266, 7.563, 7.74], [6.249, 6.333, 12.303], [9.539, 5.99, 7.345], [3.376, 6.123, 7.966], [4.681, 9.532, 10.424], [9.12, 4.753, 10.994], [9.103, 8.836, 6.487], [3.468, 4.932, 14.222], [0.233, 1.63, 9.446], [10.342, 3.314, 7.386], [7.31, 8.938, 11.033], [7.179, 2.463, 10.962], [9.23, 7.217, 6.301], [2.763, 1.973, 11.398], [4.826, 9.663, 14.62], [4.693, 5.372, 10.272], [9.165, 4.46, 9.421], [0.346, 0.44, 10.546], [4.172, 0.146, 9.343], [4.129, 8.837, 11.791], [8.536, 6.21, 11.357], [0.85, 9.488, 10.038], [2.583, 9.24, 11.913], [1.457, 8.398, 11.081], [7.96, 9.428, 8.581], [1.402, 1.067, 11.596], [9.332, 0.057, 10.979], [6.523, 4.466, 6.09], [3.907, 4.44, 5.953], [3.986, 0.092, 6.198], [7.968, 10.083, 10.139], [1.427, 7.761, 6.124], [8.323, 10.082, 7.155], [4.264, 4.74, 12.817], [3.978, 7.242, 11.859], [5.176, 6.732, 6.19], [1.083, 5.178, 8.776], [6.45, 5.825, 8.308], [5.37, 0.556, 8.337], [7.644, 0.778, 18.997], [2.371, 5.465, 19.747], [7.528, 3.938, 21.558], [0.069, 3.346, 15.952], [5.65, 8.999, 17.802], [9.212, 5.256, 19.765], [7.528, 7.719, 22.937], [0.533, 6.473, 21.356], [4.028, 3.944, 21.568], [5.779, 5.055, 21.842], [4.026, 7.722, 22.943], [0.914, 5.781, 17.324], [5.778, -0.189, 21.85], [0.528, 3.943, 21.568], [9.278, 1.173, 23.33], [5.459, 4.375, 17.009], [2.277, 1.178, 23.337], [4.028, 2.474, 22.961], [5.778, 1.175, 23.328], [0.452, 6.174, 19.196], [7.477, 6.661, 19.153], [2.272, 2.505, 19.365], [2.278, 8.87, 23.374], [2.278, 3.623, 23.381], [1.655, 1.092, 15.112], [5.043, 9.28, 13.059], [9.274, 3.619, 23.379], [0.531, 9.197, 21.558], [4.02, 1.225, 21.374], [6.211, 5.24, 19.612], [2.277, 6.428, 23.321], [9.594, 7.739, 18.878], [7.527, 1.221, 21.372], [9.011, 2.342, 18.947], [0.796, 3.01, 13.438], [5.72, 0.266, 19.61], [3.802, 9.764, 18.037], [5.115, 2.611, 16.294], [3.635, 1.603, 17.202], [4.016, 6.473, 21.357], [0.443, 1.784, 19.362], [0.53, 7.72, 22.942], [5.78, 8.866, 23.369], [2.278, -0.184, 21.855], [7.528, 9.193, 21.551], [8.419, 5.58, 17.343], [3.363, 9.284, 15.188], [4.026, 9.198, 21.558], [0.453, 9.259, 18.749], [0.528, 2.474, 22.962], [3.659, 1.035, 19.21], [9.279, 6.423, 23.31], [2.303, 0.0, 16.49], [9.278, 5.054, 21.842], [2.278, 5.06, 21.846], [3.573, 7.088, 19.44], [1.129, 8.895, 16.909], [5.781, 3.62, 23.38], [5.735, 3.113, 14.428], [2.04, -0.036, 19.799], [5.776, 6.426, 23.308], [0.53, 1.225, 21.375], [7.528, 2.472, 22.958], [3.897, 6.954, 17.528], [9.485, -0.043, 19.724], [9.277, 8.864, 23.367], [0.718, 0.664, 17.784], [9.843, 6.611, 13.264], [9.28, -0.19, 21.851], [5.69, 7.883, 19.476], [7.526, 6.467, 21.354], [9.896, 5.213, 16.116], [1.476, 2.785, 15.022], [7.45, 7.5, 11.97], [5.119, 6.042, 16.655], [8.277, 7.801, 13.5], [1.77, 7.883, 19.385], [2.109, 7.216, 15.826], [4.186, 6.048, 15.136], [6.479, 7.109, 17.185], [6.58, 1.884, 17.516], [9.058, 4.964, 14.244], [1.421, 4.245, 12.426], [0.44, 7.836, 12.161], [7.561, 9.669, 17.824], [1.982, 5.438, 13.7], [7.462, 3.828, 18.355], [3.141, 3.576, 15.112], [8.083, 8.092, 15.76], [9.166, 2.857, 13.854]]}, "run_times": ["melt and quench of 2 cells with the learned potential PET-MAD, 64 runs (162 atoms): 1,917 to 4,628 s each on 4 vCPUs (AMD EPYC, Intel Xeon).", "r²SCAN relaxation, 128 runs (162 atoms): 103 to 1,247 s each on 16 vCPUs (AMD EPYC, Intel Xeon).", "HSE06 single point, 4 runs (162 atoms): 404 to 486 s each on 16 vCPUs (AMD EPYC)."]}